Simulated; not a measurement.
{"formula": "CeCdI6", "space_group": "P-31m", "property": "band gap", "method": {"name": "HSE06, without phonons or spin–orbit coupling, but for the values that name the coupling", "program": "dft", "known_error": "In our three tests on gaps that end in an empty f level, HSE06 without spin–orbit coupling lay 0 to 1.1 eV above the measured optical gap."}, "notes": ["HSE06's band edges were sought on its k-mesh, at points where the ground state's bands lie at or near their edges, and where its own levels pointed to a narrower gap. So a place that symmetry doesn't fix is usually taken from those bands, and is only rough.", "The change that spin–orbit coupling makes to the gap is from HSE06 made self-consistent with it.", "Coordinates of k are in the reciprocal axes of the conventional cell.", "The remaining notes are on the crystal's structure and ground state.", "r²SCAN leaves the 4f electron of trivalent Ce at the Fermi level, which can make an insulator a metal. A partly filled 4f shell has several states in r²SCAN, and a calculation can end in one that is up to 0.1 eV per atom above the lowest."], "caution": "The crystal's structure or ground state is in some doubt; see the notes after the results.", "structure": {"cell": {"a": 7.285, "c": 7.203}, "sites": [["Ce", "1a", 0, 0, 0], ["Cd", "1b", 0, 0, 0.5], ["I", "6k", 0.3311, 0, 0.2532]], "relaxed_in": "r²SCAN+rVV10", "starting_structure": "a calculated one from the Alexandria database"}, "values": {"band_gap_eV": 1.63, "gap_type": "indirect, but nearly direct", "valence_top_at": "near k = (0.67, −0.33, 0.01)", "conduction_bottom_at": "M", "least_direct_gap_eV": 1.66, "least_direct_gap_at": "near k = (0.67, −0.33, 0.01)", "band_gap_with_spin_orbit_eV": 1.43, "gap_type_with_spin_orbit": "direct, or nearly so", "least_direct_gap_with_spin_orbit_eV": 1.43}, "ground_state": {"method": "r²SCAN+rVV10", "program": "dft", "energy_above_hull_meV_per_atom": 62, "band_gap_eV": 0.74, "band_gap_with_spin_orbit_eV": 0.67, "magnetic_order": "none"}, "notes_on_the_results": {"notes": ["At their nearest, the two edges' k-points lie 0.29 Å⁻¹ apart.", "The remaining notes are on the crystal's structure and ground state.", "The crystal's relaxation began in space group C2/m with 8 atoms in the primitive cell, and ended within 0.03 Å of the higher symmetry of space group P-31m.", "Its Ce comes out tetravalent, with no moment, which is doubtful in a compound without N, O, F or Cl: in our tests Ce was trivalent in all 30 such compounds that had a gap and a measured structure, though most of their formulas ask for that. So the real crystal, if it exists, may have moments on Ce, and then a narrower gap or none, whatever the method's usual error."]}, "run_times": {"this_property": ["HSE06 single point with band energies, 2 runs (8 atoms): 32 s (12 k-points, bands at 1 k-point) and 2.3 min (45 k-points, bands at 7 k-points) on 16 vCPUs (AMD EPYC).", "HSE06+SOC single point with band energies (8 atoms, 12 k-points, bands at 1 k-point): 4.3 min on 16 vCPUs (AMD EPYC).", "Together these used 1.9 vCPU-hours."]}}